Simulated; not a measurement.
{"formula": "Pb3Ge5Br16", "space_group": "Cm", "property": "Bader charges", "method": {"name": "r²SCAN+rVV10, with Bader's analysis of the density", "program": "our DFT code", "known_error": "In our tests on over 100 crystals, our DFT code's and VASP's mean charges of an element differed by 0.01 e in the median, and by about 0.3 e at most, in perchlorates, where our DFT code's match a calculation with all the electrons."}, "notes": ["Sites are numbered by element in the order of the structure's list, and are given only where an element's atoms differ by 0.05 e or more.", "A Bader charge is not an oxidation state: in a salt it's usually smaller, and in an alloy it also counts how the atoms share the space.", "Our own script averages the atoms' charges, and gives any maximum of the density on a bond between two like atoms of a non-metal or metalloid to those atoms.", "The values leave out spin–orbit coupling.", "The remaining notes are on the crystal's structure and ground state.", "Without spin–orbit coupling, the gap in r²SCAN+rVV10 of a halide of Tl or Pb is typically about 10% too narrow.", "With spin–orbit coupling a gap in r²SCAN+rVV10 is usually too narrow, so it needn't be nearer the real one than the gap without."], "values": {"mean_charges_e": {"Pb": 1.18, "Ge": 1.0, "Br": -0.53}, "charges_of_unlike_sites_e": {"Br1": -0.58, "Br2": -0.52, "Br3": -0.54, "Br4": -0.51, "Br5": -0.55, "Br6": -0.53, "Br7": -0.51, "Br8": -0.54, "Br9": -0.55, "Br10": -0.55, "Br11": -0.51, "Br12": -0.53}, "mean_basin_volumes_Å3": {"Pb": 25.3, "Ge": 18.7, "Br": 38.1}}, "structure": {"cell": {"a": 14.688, "b": 8.238, "c": 13.041, "beta": 89.84}, "sites": [["Pb", "2a", 0, 0, 0], ["Pb", "4b", 0.076, 0.2478, 0.4903], ["Ge", "2a", 0.3329, 0, 0.5199], ["Ge", "2a", 0.5154, 0, 0.7679], ["Ge", "2a", 0.81, 0, 0.26], ["Ge", "4b", 0.2624, 0.2392, 0.003], ["Br", "2a", 0.0061, 0, 0.3498], ["Br", "2a", 0.1853, 0, 0.1236], ["Br", "2a", 0.1812, 0, 0.6299], ["Br", "2a", 0.3276, 0, 0.8826], ["Br", "2a", 0.493, 0, 0.3636], ["Br", "2a", 0.6559, 0, 0.6426], ["Br", "2a", 0.6749, 0, 0.1333], ["Br", "2a", 0.8363, 0, 0.8749], ["Br", "4b", 0.0877, 0.26, 0.8675], ["Br", "4b", 0.2492, 0.2615, 0.3702], ["Br", "4b", 0.4042, 0.237, 0.12], ["Br", "4b", 0.4042, 0.2349, 0.6257]], "relaxed_in": "r²SCAN+rVV10", "starting_structure": "a calculated one from the Alexandria database"}, "ground_state": {"method": "r²SCAN+rVV10", "program": "our DFT code", "energy_above_hull_meV_per_atom": 38, "magnetic_order": "none"}, "run_times": {"this_property": ["Our DFT code, r²SCAN+rVV10 single point with Bader charges (24 atoms, 64 k-points): 46 s on 16 vCPUs (Intel Xeon)."]}}